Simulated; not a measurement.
{"formula": "Gd3Ga5O12", "space_group": "Ia-3d", "property": "the elastic constants, and the bulk, shear and Young's moduli", "method": {"name": "small strains, starting from the crystal as relaxed in r²SCAN", "program": "our DFT code", "run_in": "r²SCAN", "as_run": ["Our DFT code strained the relaxed crystal, in r²SCAN."], "in_general": "The cell is strained slightly along each independent direction, its atoms are relaxed, and the elastic constants are read from the stresses, in the ground state's own method and magnetic order. The moduli are Hill's means for a dense polycrystal at 0 K. They say how a perfect crystal gives at first, and nothing of when it yields or breaks. Our DFT code, VASP or ABINIT gives the forces and stresses, and our own scripts fit the constants to them. Outside our DFT code they also relax the atoms, and they correct VASP's stress for its cutoff."}, "notes": ["Our DFT code strained the relaxed crystal, in r²SCAN."], "values": {"bulk_modulus_in_GPa": 173, "shear_modulus_in_GPa": 86, "Young's_modulus_in_GPa": 223}, "structure": {"cell": {"a": 12.376}, "sites": [["Gd", "24c", 0.125, 0, 0.25], ["Ga", "16a", 0, 0, 0], ["Ga", "24d", 0.375, 0, 0.25], ["O", "96h", 0.0287, 0.0539, 0.6493]], "relaxed_in": "r²SCAN", "starting_structure": "a measured one from the Crystallography Open Database"}, "notes_on_the_results": {"notes": ["Elastic constants in GPa (atoms relaxed under strains of about 1%, averaged over magnetic domains): C₁₁ = 284, C₁₂ = 118, C₄₄ = 88.9.", "A polycrystal, by Hill's mean: bulk modulus 173 GPa, shear modulus 86.5 GPa, Young's modulus 223 GPa, Poisson's ratio 0.29."]}, "run_times": {"this_calculation": ["Our DFT code, r²SCAN relaxation in a fixed cell for the elastic constants, 5 runs (80 atoms, 3×3×3 k-mesh, spin-polarised): from 5.3 min (3 steps) to 34 min (6 steps) on 16 vCPUs, summing to 2.2 h."]}}